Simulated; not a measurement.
{"material": "amorphous SiO₂/largely crystalline HfO₂ with an oxide layer of B, at 10.9×10¹⁴ cations/cm²", "family": "thinner and thicker dipole layers between amorphous silica and largely crystalline hafnia", "design": {"dopant": "B", "codopant": null, "share": 50, "cations": 12}, "added_cations_1e14_per_cm2": {"B": 10.88}, "method": "Learned potentials made this structure. NEP89 quenched the two films, and PET-MAD relaxed them, and then, with every mass set to 25 u, melted the middle of the stack at 5000 K, held it at 3200 K for 4.5 ps, cooled it to 1400 K in 9 ps and then to 100 K, and relaxed it. r²SCAN at 500 eV (PAW, Γ point, dipole correction) then relaxed it for up to 12 steps, towards 0.12 eV/Å. Atoms tagged 0 stayed where the potentials put them, and those tagged 2 moved as one body. The undoped stacks' and crystalline oxides' values were calculated beforehand in the DFT code, with the same PAW files. A threshold shift is the vacuum step of a blank, which is the same stack with a layer of HfO₂, less this stack's. The blank's layer has as many cations as this one. What HSE06 adds to the blank is taken from a blank with eight. No cell was tested for whether bonds still join the silica to the hafnia.", "check_against_measurements": "At this dose the method failed its check. With La, Al and Y, mean shifts from the blank were 0.37 V off, where predicting no shift gives 0.29, though the three came out in the measured order. From the stack with no layer, which wasn't the check's zero, they were 0.20 V off. The measured values were interpolated or scaled from other doses, and the other elements and quantities are unchecked at this one. No measured shift was compared for B.", "limits": "There is no silicon channel, gate metal or fixed charge, and the layer was put at the interface by hand. The potentials have no explicit long-range electrostatics. PET-MAD's energies favour large dipoles more than r²SCAN's do, so it probably exaggerates differences between layers. The slab's free faces can set its gap. The melt's height is fixed by an assumed volume for each oxide, which the added thickness mostly repeats.", "note": "This is one small glass. Its step scatters from glass to glass by 0.6 to 1.2 V, depending on the layer, so only the mean of many is a prediction. A state's shares are as the DFT code divides it among the atoms, and another division would give other shares.", "zero_of_the_shifts": "The blank only adds HfO₂ to HfO₂, which should shift nothing, yet its vacuum step lies 0.41 ± 0.05 V from that of the stack with no layer, for an unknown cause. So the zero of these shifts is unsure by about that much, and those from the blank were mostly more negative than the measured ones. This layer's mean shift is negative from the blank and positive from the stack with no layer, so the calculation doesn't show which way it moves a threshold.", "threshold_shift_of_all_cells_V": {"mean": -0.184, "standard_error": 0.105, "cells": 127, "mean_from_the_stack_with_no_layer": 0.22}, "r2SCAN": {"vacuum_step_hafnia_less_silica_eV": -1.737, "slab_gap_eV": 4.468, "highest_filled_state_shares": {"O": 0.94, "Si": 0.01, "Hf": 0.02, "B": 0.03}, "lowest_empty_state_shares": {"O": 0.4, "Si": 0.0, "Hf": 0.6, "B": 0.0}, "threshold_shift_V": -1.054, "largest_force_left_eV_per_angstrom": 0.068, "dopants": {"B": {"effective_coordination_number": 2.98, "oxygen_bond_angstrom": 1.369, "share_of_its_oxygens_on_Si": 0.32, "share_of_its_oxygens_on_Hf": 0.39}}, "Si_O_Si_bridges": 43, "oxygens_on_one_Si": 10, "O_O_bonds": 0}, "structure_from_the_learned_potentials": {"cell_angstrom": [10.5, 10.5, 30.0], "elements": "O O O O O O Si O O O O Si O Si O O O O O O Si Si O O O Si O O Si Si O O Si O O O Si Si O O O Si O Si O Si O O O O O Si Si Si O O Si Si O Si O Si O Si O O O Si O O O Si O Hf Hf O O Hf O Hf Hf O O Hf O O Hf O O O O O Hf Hf Hf O O O O O O Hf O Hf O O O Hf O Hf O Hf Hf Hf O O Hf O O O O O O Hf O O O O O O O O Hf O O O Hf Hf O O Hf Hf O O B B O B O O B B B O O O O O O O O B B O O B O O O B O B B O", "tags": "011100101001001010101011100101000010110010110100011001110010010011011101122211221122222221111111222122221222111221111121211112221121122121222111111111111111111111111111111111", "positions_angstrom": [[5.513, 0.102, 5.722], [9.613, 0.699, 10.01], [7.505, 8.284, 15.618], [6.058, 7.006, 10.556], [1.048, 9.253, 6.486], [4.401, 6.578, 8.61], [4.327, 3.516, 9.811], [0.268, 1.223, 5.681], [6.021, 0.833, 12.885], [9.171, 1.807, 7.667], [7.974, 6.078, 5.553], [5.471, 1.042, 14.392], [6.774, 4.021, 6.531], [9.333, 6.546, 8.294], [8.267, 10.181, 12.012], [2.059, 8.61, 8.799], [10.303, 6.22, 12.345], [5.366, 3.629, 8.613], [9.261, 6.586, 9.926], [2.837, 3.448, 9.172], [5.049, 7.716, 9.54], [8.251, 4.642, 6.331], [2.413, 6.133, 13.071], [7.765, 6.718, 12.337], [4.331, 10.434, 14.753], [6.03, 10.327, 8.736], [4.247, 4.987, 6.568], [6.341, 0.054, 10.302], [10.263, 1.562, 8.819], [2.377, 8.661, 10.361], [8.074, 7.434, 7.74], [4.642, 2.486, 6.314], [9.298, 1.867, 6.047], [9.106, 3.44, 5.609], [0.092, 0.825, 12.456], [2.879, 0.58, 6.221], [6.652, 10.246, 11.879], [1.351, 6.109, 11.879], [4.71, 0.629, 8.195], [7.489, 8.835, 5.626], [2.58, 0.653, 13.348], [4.408, 0.924, 6.605], [1.62, 7.406, 10.979], [1.66, 0.777, 12.045], [7.22, 0.104, 7.682], [3.75, 6.224, 13.974], [5.75, 8.758, 8.499], [9.016, 5.047, 7.721], [2.831, 7.26, 6.665], [1.993, 2.177, 11.304], [1.927, 10.038, 11.045], [1.318, 0.357, 6.601], [1.547, 7.996, 7.392], [1.598, 3.348, 10.259], [3.978, 4.703, 14.484], [1.467, 4.757, 10.997], [7.268, 7.373, 6.306], [4.265, 6.544, 6.988], [6.117, 8.831, 12.411], [5.257, 3.793, 7.0], [1.049, 0.831, 8.138], [6.237, 7.244, 12.154], [5.643, 7.14, 6.346], [7.098, 10.354, 6.071], [5.025, 2.428, 10.864], [3.982, 8.504, 10.477], [0.276, 7.023, 7.674], [9.242, 0.88, 11.582], [5.097, 6.623, 13.13], [0.262, 2.973, 9.45], [8.124, 0.929, 5.409], [8.958, 6.051, 11.453], [7.331, 2.25, 18.946], [0.472, 1.817, 24.16], [0.473, 7.072, 24.159], [5.725, 2.97, 24.582], [2.325, 8.457, 16.969], [5.744, 3.346, 19.366], [9.226, 8.222, 24.583], [9.224, 9.657, 23.055], [0.571, 0.903, 20.538], [9.236, 9.962, 20.783], [2.218, 8.219, 24.585], [7.472, 7.073, 24.164], [7.472, 0.568, 22.574], [3.972, 0.568, 22.572], [2.223, 4.406, 23.062], [5.723, 8.221, 24.591], [9.223, 5.779, 24.532], [5.812, 4.67, 20.938], [5.702, 1.962, 20.885], [2.191, 4.695, 20.901], [5.646, 8.638, 19.224], [2.369, 8.622, 18.964], [7.397, 0.903, 20.411], [9.34, 4.43, 20.82], [7.476, 3.294, 22.767], [3.973, 5.819, 22.577], [0.476, 5.81, 22.579], [4.026, 7.422, 18.915], [0.474, 3.285, 22.77], [3.972, 7.07, 24.163], [5.72, 0.53, 24.529], [2.222, 9.655, 23.054], [10.353, 3.709, 16.933], [0.473, 8.534, 22.76], [2.225, 5.777, 24.533], [5.724, 4.41, 23.058], [0.24, 2.831, 19.625], [3.999, 0.785, 20.443], [4.004, 9.937, 18.962], [5.722, 9.658, 23.059], [9.226, 4.408, 23.061], [7.42, 6.118, 20.475], [5.737, 7.192, 20.728], [4.138, 2.186, 18.925], [2.428, 3.4, 19.172], [5.766, 9.919, 20.883], [2.221, 2.967, 24.59], [6.593, 3.744, 12.247], [3.973, 3.293, 22.773], [7.508, 7.58, 18.964], [4.047, 4.672, 18.997], [3.96, 6.055, 20.45], [1.836, 2.522, 17.464], [9.222, 0.527, 24.527], [3.974, 8.541, 22.774], [0.472, 0.56, 22.575], [7.14, 4.959, 18.749], [7.274, 10.088, 18.767], [7.472, 5.82, 22.579], [0.591, 10.475, 18.691], [9.193, 8.631, 19.283], [9.223, 2.969, 24.587], [5.721, 5.779, 24.532], [6.652, 0.817, 15.489], [7.473, 1.824, 24.156], [0.57, 6.126, 20.37], [7.472, 8.541, 22.773], [2.221, 0.525, 24.526], [3.972, 1.82, 24.158], [7.398, 9.978, 16.683], [2.126, 9.935, 20.818], [10.35, 1.346, 16.815], [2.686, 8.294, 15.682], [0.002, 4.729, 17.824], [4.777, 2.502, 14.454], [0.567, 2.521, 17.06], [9.386, 5.452, 18.202], [0.439, 7.753, 18.992], [10.338, 0.206, 17.546], [4.899, 3.79, 14.855], [6.398, 7.752, 16.198], [8.395, 2.224, 11.854], [3.396, 7.205, 15.212], [9.151, 1.994, 20.967], [7.831, 5.21, 16.475], [4.649, 4.613, 11.032], [2.306, 1.952, 20.65], [8.656, 4.464, 11.307], [2.294, 9.249, 14.733], [8.099, 5.175, 17.784], [3.056, 10.268, 14.279], [9.385, 9.733, 17.292], [5.976, 4.11, 15.651], [9.68, 3.147, 20.429], [5.797, 8.669, 17.073], [9.237, 7.077, 20.734], [2.241, 7.21, 20.598], [6.539, 5.286, 16.014], [1.111, 5.053, 18.561], [7.884, 3.475, 11.807], [5.452, 3.574, 11.533], [5.903, 6.487, 16.01]]}, "structure_after_r2SCAN": {"cell_angstrom": [10.5, 10.5, 30.0], "elements": "O O O O O O Si O O O O Si O Si O O O O O O Si Si O O O Si O O Si Si O O Si O O O Si Si O O O Si O Si O Si O O O O O Si Si Si O O Si Si O Si O Si O Si O O O Si O O O Si O Hf Hf O O Hf O Hf Hf O O Hf O O Hf O O O O O Hf Hf Hf O O O O O O Hf O Hf O O O Hf O Hf O Hf Hf Hf O O Hf O O O O O O Hf O O O O O O O O Hf O O O Hf Hf O O Hf Hf O O B B O B O O B B B O O O O O O O O B B O O B O O O B O B B O", "tags": "011100101001001010101011100101000010110010110100011001110010010011011101122211221122222221111111222122221222111221111121211112221121122121222111111111111111111111111111111111", "positions_angstrom": [[5.513, 0.102, 5.722], [9.666, 0.699, 10.034], [7.983, 8.366, 15.045], [6.16, 6.996, 10.46], [1.048, 9.253, 6.486], [4.401, 6.578, 8.61], [4.327, 3.48, 9.804], [0.268, 1.223, 5.681], [6.136, 0.814, 12.84], [9.171, 1.807, 7.667], [7.974, 6.078, 5.553], [5.679, 0.989, 14.38], [6.774, 4.021, 6.531], [9.333, 6.546, 8.294], [8.362, 10.146, 12.013], [2.059, 8.61, 8.799], [10.355, 6.181, 12.339], [5.366, 3.629, 8.613], [9.301, 6.582, 9.922], [2.837, 3.448, 9.172], [5.078, 7.704, 9.522], [8.251, 4.642, 6.331], [2.49, 5.937, 12.996], [7.822, 6.664, 12.304], [4.509, 10.408, 14.705], [6.03, 10.327, 8.736], [4.247, 4.987, 6.568], [6.418, 0.051, 10.284], [10.263, 1.562, 8.819], [2.427, 8.722, 10.353], [8.074, 7.434, 7.74], [4.642, 2.486, 6.314], [9.298, 1.867, 6.047], [9.106, 3.44, 5.609], [0.218, 0.727, 12.474], [2.879, 0.58, 6.221], [6.75, 10.213, 11.844], [1.397, 6.144, 11.844], [4.71, 0.629, 8.195], [7.489, 8.835, 5.626], [2.78, 0.694, 13.264], [4.408, 0.924, 6.605], [1.648, 7.564, 11.134], [1.776, 0.836, 12.018], [7.22, 0.104, 7.682], [3.882, 6.086, 13.811], [5.75, 8.758, 8.499], [9.016, 5.047, 7.721], [2.831, 7.26, 6.665], [1.949, 2.317, 11.368], [2.081, 10.184, 10.924], [1.318, 0.357, 6.601], [1.547, 7.996, 7.392], [1.579, 3.412, 10.229], [4.235, 4.618, 14.381], [1.465, 4.9, 10.805], [7.268, 7.373, 6.306], [4.265, 6.544, 6.988], [6.203, 8.794, 12.35], [5.257, 3.793, 7.0], [1.049, 0.831, 8.138], [6.322, 7.216, 12.054], [5.643, 7.14, 6.346], [7.098, 10.354, 6.071], [5.02, 2.359, 10.824], [4.021, 8.474, 10.478], [0.276, 7.023, 7.674], [9.356, 0.844, 11.619], [5.139, 6.559, 12.915], [0.257, 2.985, 9.429], [8.124, 0.929, 5.409], [9.022, 6.006, 11.432], [7.971, 1.914, 18.484], [1.125, 1.506, 23.729], [1.126, 6.761, 23.727], [6.378, 2.659, 24.15], [2.757, 8.547, 16.685], [6.396, 3.044, 18.897], [9.879, 7.91, 24.152], [9.876, 9.346, 22.623], [1.196, 0.632, 20.124], [9.877, 9.653, 20.388], [2.87, 7.908, 24.153], [8.125, 6.762, 23.732], [8.125, 0.257, 22.142], [4.625, 0.256, 22.14], [2.876, 4.095, 22.63], [6.376, 7.91, 24.16], [9.876, 5.468, 24.1], [6.47, 4.359, 20.491], [6.36, 1.684, 20.444], [2.841, 4.392, 20.46], [6.293, 8.344, 18.821], [3.008, 8.369, 18.641], [8.053, 0.609, 20.001], [9.993, 4.149, 20.374], [8.129, 2.983, 22.336], [4.626, 5.508, 22.145], [1.129, 5.499, 22.148], [4.645, 7.146, 18.484], [1.127, 2.974, 22.338], [4.625, 6.759, 23.732], [6.373, 0.219, 24.097], [2.874, 9.344, 22.622], [10.938, 3.424, 16.513], [1.126, 8.223, 22.329], [2.878, 5.466, 24.102], [6.377, 4.099, 22.626], [0.894, 2.542, 19.202], [4.658, 0.524, 20.022], [4.666, 9.655, 18.59], [6.375, 9.347, 22.628], [9.879, 4.097, 22.629], [8.066, 5.808, 20.029], [6.377, 6.882, 20.295], [4.783, 1.897, 18.482], [3.063, 3.114, 18.72], [6.428, 9.627, 20.472], [2.874, 2.656, 24.158], [6.66, 3.637, 12.17], [4.626, 2.982, 22.341], [8.146, 7.27, 18.527], [4.684, 4.386, 18.549], [4.602, 5.752, 20.012], [2.452, 2.261, 17.018], [9.874, 0.216, 24.096], [4.626, 8.23, 22.343], [1.125, 0.249, 22.144], [7.77, 4.66, 18.28], [7.965, 9.775, 18.401], [8.124, 5.509, 22.148], [1.102, 10.218, 18.311], [9.827, 8.349, 18.856], [9.876, 2.658, 24.155], [6.374, 5.468, 24.1], [6.942, 0.743, 15.378], [8.126, 1.513, 23.725], [1.207, 5.848, 19.957], [8.125, 8.23, 22.341], [2.874, 0.214, 24.094], [4.625, 1.509, 23.726], [7.987, 9.9, 16.319], [2.756, 9.65, 20.396], [10.976, 1.066, 16.373], [2.99, 8.235, 15.405], [0.588, 4.463, 17.383], [5.005, 2.439, 14.54], [1.176, 2.251, 16.628], [9.979, 5.226, 17.682], [1.089, 7.475, 18.615], [10.932, -0.072, 17.115], [5.197, 3.754, 14.761], [6.958, 7.744, 15.672], [8.566, 2.209, 11.949], [3.595, 7.058, 15.062], [9.785, 1.723, 20.536], [8.32, 5.227, 16.02], [4.695, 4.552, 11.027], [2.953, 1.658, 20.204], [8.713, 4.425, 11.268], [2.588, 9.109, 14.387], [8.672, 4.999, 17.291], [3.28, 10.244, 14.12], [9.985, 9.465, 16.83], [6.369, 4.116, 15.396], [10.328, 2.868, 19.986], [6.444, 8.538, 16.702], [9.866, 6.785, 20.305], [2.894, 6.906, 20.222], [7.014, 5.291, 15.586], [1.691, 4.768, 18.143], [7.978, 3.417, 11.79], [5.503, 3.493, 11.482], [6.439, 6.505, 15.422]]}, "run_times": ["melt and quench of 2 cells with the learned potential PET-MAD, 64 runs (174 atoms): 2,327 to 4,877 s each on 4 vCPUs (AMD EPYC, Intel Xeon).", "r²SCAN relaxation, 128 runs (174 atoms): 106 to 581 s each on 16 vCPUs (AMD EPYC, Intel Xeon).", "HSE06 single point, 4 runs (174 atoms): 406 to 969 s each on 16 vCPUs (AMD EPYC, Intel Xeon)."]}